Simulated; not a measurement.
{"formula": "Rb2Co2PaO6", "space_group": "Cm", "property": "effective masses", "method": {"name": "r²SCAN+U without spin–orbit coupling or phonons, as the bare bands' conductivity masses, averaged over each edge's carriers at 300 K", "program": "The DFT code and BoltzTraP2 26.3.1"}, "notes": ["A carrier's mass is the harmonic mean over directions.", "The distance to the next band is the least at one k-point, among the states within 0.1 eV of the edge.", "A density-of-states mass is that of one band with both spins which would hold as many carriers.", "The moments are held in their order, which a real crystal may have lost at 300 K. Another order, even of nearly the same energy, can halve or double a heavy mass.", "Values are capped at 50 mₑ. A heavier mass is only rough, and the interpolation's noise can make it far too light.", "These masses can depend strongly on the U, and with the same U two codes differed by a quarter in one of our tests. Real carriers in such a crystal may hop as small polarons, which are left out.", "In reality an actinide's 5f bands are much changed by spin–orbit coupling and by correlation, which are left out, so the figures for any edge that is made of them are only a rough guide.", "Coordinates of k are in the reciprocal axes of the conventional cell.", "The remaining notes are on the crystal's structure and ground state.", "Few compounds of Pa have been made, so a missing competing phase is likelier than usual.", "In our tests on oxides, the gap in r²SCAN with a U missed measured ones by 0.5 eV on average, and was about as often too wide as too narrow.", "r²SCAN+U can choose the wrong magnetic order, or give one to a crystal that really has none.", "With a U, an order of the d orbitals can distort a crystal far more than it really does."], "caution": "Some of these results are doubtful; see the notes after them.", "values": {"electron_mass_mₑ": 17, "electron_masses_by_direction_mₑ": {"along a": 11, "along b": 12, "normal to the ab plane": "over 50"}, "electron_density_of_states_mass_mₑ": 14, "effective_density_of_conduction_states_at_300_K_per_cm3": 1.3e+21, "conduction_bottom_at": "zone-boundary point k = (1, 0, 0)", "distance_to_the_next_conduction_band_of_its_spin_eV": 0.0, "distance_to_the_conduction_bottom_of_the_other_spin_eV": 1.4, "hole_mass_mₑ": 4.2, "hole_masses_by_direction_mₑ": {"along b": 1.6, "at 3° from a": 13, "at 3° from the normal to the ab plane": "over 50"}, "hole_density_of_states_mass_mₑ": 4.4, "effective_density_of_valence_states_at_300_K_per_cm3": 2.3e+20, "valence_top_at": "zone-boundary point k = (1, 0, 0)", "distance_to_the_next_valence_band_of_its_spin_eV": 0.2, "distance_to_the_valence_top_of_the_other_spin_eV": 0.39}, "structure": {"cell": {"a": 10.704, "b": 6.071, "c": 6.997, "beta": 121.76}, "sites": [["Rb", "2a", 0, 0, 0], ["Rb", "2a", 0.4309, 0, 0.2841], ["Co", "2a", 0.6219, 0, 0.8751], ["Co", "2a", 0.8046, 0, 0.4021], ["Pa", "2a", 0.2201, 0, 0.6515], ["O", "2a", 0.4536, 0, 0.8785], ["O", "2a", 0.9743, 0, 0.4142], ["O", "4b", 0.2125, 0.2463, 0.8559], ["O", "4b", 0.2276, 0.248, 0.4192]], "relaxed_in": "r²SCAN+U (U = 2.3 eV on Co)", "starting_structure": "a calculated one from the Alexandria database"}, "ground_state": {"method": "r²SCAN+U", "program": "dft", "energy_above_hull_meV_per_atom": 110, "magnetic_order": "ferrimagnetic"}, "notes_on_the_results": {"notes": ["Electrons, whose edge lies at the zone-boundary point k = (1, 0, 0): 10.6 mₑ along a, 12.4 along b and 280 normal to the ab plane, with a harmonic mean of 16.8. Their density-of-states mass, that of one band with both spins which would hold as many carriers as all their valleys do, is 14.1 mₑ. At the edge's own wavevector, the next band of its spin lies 0.26 eV higher. Among the states within 0.1 eV of the edge, that vertical distance falls to zero. The other spin's edge lies about 1.40 eV higher.", "Holes, whose edge lies at the zone-boundary point k = (1, 0, 0): 1.59 mₑ along b, 12.9 at 3° from a and 85 at 3° from the normal to the ab plane, with a harmonic mean of 4.16. Their density-of-states mass, that of one band with both spins which would hold as many carriers as all their valleys do, is 4.38 mₑ. At the edge's own wavevector, the next band of its spin lies 0.25 eV lower. Among the states within 0.1 eV of the edge, that vertical distance falls to about 0.20 eV. The other spin's edge lies about 0.39 eV lower.", "The remaining notes are on the crystal's structure and ground state.", "The crystal's relaxation began in space group C2/m with 11 atoms in the primitive cell, and didn't keep that symmetry."], "on_the_method": {"known_error": "We have no test on magnets or on bands as narrow as its electrons' and holes', whose masses depend strongly on the functional and the U, and whose real carriers often hop as small polarons."}}, "run_times": {"this_property": ["r²SCAN+U single point with band energies, 5 runs (11 atoms, 6×6×6 k-mesh, spin-polarised): from 34 s (bands at 254 k-points) to 1.8 min (bands at 320 k-points) on 16 vCPUs, summing to 4.5 min.", "BoltzTraP2, band interpolation and Boltzmann transport (11 atoms, 7 bands, 599 irreducible k-points): 8 s on 4 vCPUs (AMD EPYC).", "Together these used 73 vCPU-minutes."]}}